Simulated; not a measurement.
{"formula": "Cs3La3US8", "space_group": "R-3m", "property": "effective masses", "method": {"name": "r²SCAN+rVV10 without spin–orbit coupling or phonons, as the bare bands' conductivity masses, averaged over each edge's carriers at 300 K", "program": "The DFT code and BoltzTraP2 26.3.1"}, "notes": ["A carrier's mass is the harmonic mean over directions.", "The distance to the next band is the least at one k-point, among the states within 0.1 eV of the edge.", "The masses are averaged over magnetic domains.", "A density-of-states mass is that of one band with both spins which would hold as many carriers.", "The moments are held in their order, which a real crystal may have lost at 300 K. Another order, even of nearly the same energy, can halve or double a heavy mass.", "Values are capped at 50 mₑ. A heavier mass is only rough, and the interpolation's noise can make it far too light.", "In reality an actinide's 5f bands are much changed by spin–orbit coupling and by correlation, which are left out, so the figures for any edge that is made of them are only a rough guide.", "Coordinates of k are in the reciprocal axes of the conventional cell.", "The remaining notes are on the crystal's structure and ground state.", "A partly filled 5f shell has several states in r²SCAN, and a calculation can end in one that is up to 0.1 eV per atom above the lowest, with another gap and another ranking of the magnetic orders.", "The ground state's moments on uranium are the spins alone, without the orbital moments that spin–orbit coupling brings. The real moments on uranium, and their order, may be quite different, or they may vanish.", "r²SCAN puts the filled 5f levels of uranium too high and the empty ones too low, so the real gap may be much wider than r²SCAN's.", "r²SCAN+rVV10 can choose the wrong magnetic order, or give one to a crystal that really has none."], "caution": "Some of these results are doubtful; see the notes after them.", "values": {"electron_mass_mₑ": 3.1, "electron_masses_by_direction_mₑ": {"in the ab plane": 2.1, "along c": "over 50"}, "electron_density_of_states_mass_mₑ": 2.6, "effective_density_of_conduction_states_at_300_K_per_cm3": 1e+20, "conduction_bottom_at": "zone-boundary point k = (0, 0.5, 1)", "distance_to_the_next_conduction_band_of_its_spin_eV": 0.21, "distance_to_the_conduction_bottom_of_the_other_spin_eV": 0.65, "hole_mass_mₑ": 3.2, "hole_masses_by_direction_mₑ": {"in the ab plane": 2.2, "along c": 26}, "hole_density_of_states_mass_mₑ": 2.0, "effective_density_of_valence_states_at_300_K_per_cm3": 7.1e+19, "valence_top_at": "Γ", "distance_to_the_next_valence_band_of_its_spin_eV": 0.29, "distance_to_the_valence_top_of_the_other_spin_eV": 1.63}, "structure": {"cell": {"a": 8.489, "c": 24.341}, "sites": [["Cs", "9d", 0.5, 0, 0.5], ["La", "9e", 0.5, 0, 0], ["U", "3a", 0, 0, 0], ["S", "6c", 0, 0, 0.2707], ["S", "18h", 0.1578, 0.8422, 0.0598]], "relaxed_in": "r²SCAN+rVV10", "starting_structure": "a calculated one from the Alexandria database"}, "ground_state": {"method": "r²SCAN+rVV10", "program": "dft", "energy_above_hull_meV_per_atom": 24, "magnetic_order": "ferromagnetic", "kind_of_order_is_decided_in_this_method": false}, "notes_on_the_results": {"notes": ["Electrons, whose edge lies at the zone-boundary point k = (0, 0.5, 1): 2.06 mₑ in the ab plane and 92 along c, with a harmonic mean of 3.05. Their density-of-states mass, that of one band with both spins which would hold as many carriers as all their valleys do, is 2.59 mₑ. At the edge's own wavevector, the next band of its spin lies 0.28 eV higher. Among the states within 0.1 eV of the edge, that vertical distance falls to about 0.21 eV. The other spin's edge lies about 0.65 eV higher.", "HSE06 puts the conduction bottom at Γ, so the electrons' masses may differ from these.", "The gap of these bands, 0.59 eV, is well under HSE06's, 2.53, so their edges may be other states than the real ones, or have other shapes.", "The remaining notes are on the crystal's structure and ground state.", "The magnetic order is undecided, since an order that lay near or below parallel spins in rougher runs has no final run on this structure.", "A distortion to a lower symmetry shifts atoms by up to 0.01 Å, which is averaged out in the structure that is given."], "on_the_method": {"known_error": "We have no test on magnets or on bands as narrow as its electrons' and holes', whose masses depend strongly on the functional, and whose real carriers often hop as small polarons."}}, "run_times": {"this_property": ["r²SCAN+rVV10 single point with band energies, 4 runs (15 atoms, 84 k-points, spin-polarised): from 41 s (bands at 39 k-points) to 2.9 min (bands at 280 k-points) on 16 vCPUs, summing to 6.2 min.", "BoltzTraP2, band interpolation and Boltzmann transport (15 atoms, 5 bands, 279 irreducible k-points): 3 s on 4 vCPUs (Intel Xeon).", "Together these used 99 vCPU-minutes."]}}